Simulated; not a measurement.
{"series": "Guests making the same hops into vacancies of amorphous Ru₅₀Zr₅₀: hop 3, between sites of Zr", "what_changes": "the guest", "about": "These values are gathered from the members' own records, and the series may have further members that aren't given here. A pair of members is compared in the methods that have both. The methods disagree on it if two put it in opposite orders, each by more than any stated margin, and it's otherwise too close to tell if one is within that margin. Signs are counted likewise. A percentage is null where the mean size is within the margin. Agreement between methods doesn't show that they're right.", "quantities": [{"quantity": "the energy of putting the guest on that site, against both elements, in eV", "methods_and_checks": ["Plane-wave PAW DFT, on paths that a learned potential proposed, in cells of 100 to 120 atoms that learned potentials quenched. The other methods are single points on them, and PBEsol's and RPBE's are scaled to their own volumes. This missed its check. In 14 cases in glasses of metals alone, changes between guests in the main method's mean activation over the host's own atom were set against those in measured activation energies of diffusion (Hahn et al., 1987; Dörner and Mehrer, 1991; Sharma et al., 1994; Faupel et al., 2003). They were off by a mean of 0.28 eV, or 99% of their measured size, and 3 of the 6 over 0.3 eV had the right sign. No barrier, binding, substitution energy or vacancy's energy was checked by itself. Sites differ, and one guest's barriers in one host scatter by a median 60% of their mean."], "members": [{"member": "Li", "r²SCAN": 1.75, "PBEsol": 1.74, "RPBE": 1.6}, {"member": "Be", "r²SCAN": 1.79, "PBEsol": 1.78, "RPBE": 1.68}, {"member": "B", "r²SCAN": 1.85, "PBEsol": 1.85, "RPBE": 1.77}, {"member": "Na", "r²SCAN": 2.77, "PBEsol": 2.87, "RPBE": 2.71}, {"member": "Mg", "r²SCAN": 1.16, "PBEsol": 1.14, "RPBE": 1.04}, {"member": "Al", "r²SCAN": 0.36, "PBEsol": 0.36, "RPBE": 0.35}, {"member": "Si", "r²SCAN": 0.41, "PBEsol": 0.25}, {"member": "P", "r²SCAN": 0.19, "PBEsol": 0.16, "RPBE": 0.32}, {"member": "K", "r²SCAN": 4.45, "PBEsol": 4.46, "RPBE": 4.46}, {"member": "Ti", "r²SCAN": 0.23, "PBEsol": 0.26, "RPBE": 0.25}, {"member": "V", "r²SCAN": 1.16, "PBEsol": 1.22, "RPBE": 1.12}, {"member": "Cr"}, {"member": "Mn"}, {"member": "Fe"}, {"member": "Co"}, {"member": "Ni"}, {"member": "Cu", "r²SCAN": 1.81, "PBEsol": 1.75, "RPBE": 1.65}, {"member": "Zn", "r²SCAN": 1.19, "PBEsol": 1.18, "RPBE": 1.13}, {"member": "Ga", "r²SCAN": 0.63, "PBEsol": 0.58, "RPBE": 0.65}, {"member": "Ge", "r²SCAN": 0.78, "PBEsol": 0.62, "RPBE": 0.79}, {"member": "Y", "r²SCAN": 0.57, "PBEsol": 0.49, "RPBE": 0.5}, {"member": "Nb", "r²SCAN": 0.67, "PBEsol": 0.71, "RPBE": 0.66}, {"member": "Mo", "r²SCAN": 1.63, "PBEsol": 1.6, "RPBE": 1.53}, {"member": "Ru", "r²SCAN": 1.95, "PBEsol": 1.91, "RPBE": 1.81}, {"member": "Rh", "r²SCAN": 1.18, "PBEsol": 1.17, "RPBE": 1.1}, {"member": "Pd", "r²SCAN": 1.06, "PBEsol": 0.98, "RPBE": 0.96}, {"member": "Ag", "r²SCAN": 1.87, "PBEsol": 1.74, "RPBE": 1.72}, {"member": "In", "r²SCAN": 0.83, "PBEsol": 0.85, "RPBE": 0.95}, {"member": "Sn", "r²SCAN": 0.56, "PBEsol": 0.55, "RPBE": 0.63}, {"member": "Sb", "r²SCAN": 0.65, "PBEsol": 0.59, "RPBE": 0.74}, {"member": "La", "r²SCAN": 1.18, "PBEsol": 1.08, "RPBE": 1.09}, {"member": "Hf", "r²SCAN": -0.04, "PBEsol": -0.05, "RPBE": -0.05}, {"member": "W", "r²SCAN": 1.73, "PBEsol": 1.65, "RPBE": 1.6}, {"member": "Re", "r²SCAN": 1.99, "PBEsol": 1.98, "RPBE": 1.91}, {"member": "Ir", "r²SCAN": 1.18, "PBEsol": 1.21, "RPBE": 1.14}, {"member": "Pt", "r²SCAN": 0.51, "PBEsol": 0.55, "RPBE": 0.51}, {"member": "Au", "r²SCAN": 1.16, "PBEsol": 1.08, "RPBE": 1.08}, {"member": "Bi", "r²SCAN": 1.47, "PBEsol": 1.33, "RPBE": 1.47}]}, {"quantity": "the guest's binding to the vacancy, positive where they attract, in eV", "methods_and_checks": ["Plane-wave PAW DFT, on paths that a learned potential proposed, in cells of 100 to 120 atoms that learned potentials quenched. The other methods are single points on them, and PBEsol's and RPBE's are scaled to their own volumes. This missed its check. In 14 cases in glasses of metals alone, changes between guests in the main method's mean activation over the host's own atom were set against those in measured activation energies of diffusion (Hahn et al., 1987; Dörner and Mehrer, 1991; Sharma et al., 1994; Faupel et al., 2003). They were off by a mean of 0.28 eV, or 99% of their measured size, and 3 of the 6 over 0.3 eV had the right sign. No barrier, binding, substitution energy or vacancy's energy was checked by itself. Sites differ, and one guest's barriers in one host scatter by a median 60% of their mean."], "members": [{"member": "Li", "note": "Its record lists a doubt.", "r²SCAN": -0.07, "PBEsol": -0.03, "RPBE": -0.02}, {"member": "Be", "r²SCAN": -0.16, "PBEsol": -0.11, "RPBE": -0.14}, {"member": "B", "note": "Its record lists a doubt.", "r²SCAN": -0.45, "PBEsol": -0.45, "RPBE": -0.36}, {"member": "Na", "r²SCAN": 0.3, "PBEsol": 0.31, "RPBE": 0.32}, {"member": "Mg", "r²SCAN": 0.02, "PBEsol": 0.02, "RPBE": 0.01}, {"member": "Al", "r²SCAN": -0.01, "PBEsol": 0.04, "RPBE": 0.02}, {"member": "Si", "r²SCAN": -0.03, "PBEsol": 0.02, "RPBE": 0.01}, {"member": "P", "note": "The guest's places with and without the vacancy are 1.5 Å apart, so the difference between two sites might count as binding."}, {"member": "K", "note": "The guest's places with and without the vacancy are 1.3 Å apart, so the difference between two sites might count as binding."}, {"member": "Ti", "r²SCAN": -0.18, "PBEsol": -0.16, "RPBE": -0.14}, {"member": "V", "r²SCAN": -0.25, "PBEsol": -0.21, "RPBE": -0.2}, {"member": "Cr"}, {"member": "Mn"}, {"member": "Fe"}, {"member": "Co"}, {"member": "Ni"}, {"member": "Cu", "r²SCAN": -0.17, "PBEsol": -0.14, "RPBE": -0.12}, {"member": "Zn", "r²SCAN": -0.06, "PBEsol": -0.03, "RPBE": -0.02}, {"member": "Ga", "r²SCAN": 0.01, "PBEsol": 0.04, "RPBE": 0.05}, {"member": "Ge", "r²SCAN": 0.09, "PBEsol": 0.13, "RPBE": 0.13}, {"member": "Y", "r²SCAN": 0.35, "PBEsol": 0.29, "RPBE": 0.31}, {"member": "Nb", "r²SCAN": -0.12, "PBEsol": -0.11, "RPBE": -0.11}, {"member": "Mo", "r²SCAN": -0.16, "PBEsol": -0.14, "RPBE": -0.14}, {"member": "Ru", "r²SCAN": -0.16, "PBEsol": -0.1, "RPBE": -0.12}, {"member": "Rh", "note": "Its record lists a doubt.", "r²SCAN": -0.08, "PBEsol": -0.04, "RPBE": -0.02}, {"member": "Pd", "note": "Its record lists a doubt.", "r²SCAN": 0.0, "PBEsol": 0.04, "RPBE": 0.06}, {"member": "Ag", "note": "Its record lists a doubt.", "r²SCAN": -0.02, "PBEsol": -0.03, "RPBE": -0.02}, {"member": "In", "r²SCAN": 0.12, "PBEsol": 0.11, "RPBE": 0.1}, {"member": "Sn", "r²SCAN": 0.2, "PBEsol": 0.23, "RPBE": 0.19}, {"member": "Sb", "r²SCAN": 0.25, "PBEsol": 0.3, "RPBE": 0.26}, {"member": "La", "note": "The guest's places with and without the vacancy are 1.5 Å apart, so the difference between two sites might count as binding."}, {"member": "Hf", "r²SCAN": -0.05, "PBEsol": -0.05, "RPBE": -0.04}, {"member": "W", "r²SCAN": -0.13, "PBEsol": -0.13, "RPBE": -0.12}, {"member": "Re", "r²SCAN": -0.08, "PBEsol": -0.03, "RPBE": -0.04}, {"member": "Ir", "r²SCAN": -0.06, "PBEsol": -0.01, "RPBE": 0.0}, {"member": "Pt", "note": "Its record lists a doubt.", "r²SCAN": 0.02, "PBEsol": 0.05, "RPBE": 0.06}, {"member": "Au", "note": "Its record lists a doubt.", "r²SCAN": 0.15, "PBEsol": 0.16, "RPBE": 0.16}, {"member": "Bi", "r²SCAN": 0.35, "PBEsol": 0.33, "RPBE": 0.31}]}, {"quantity": "the hop's barrier, in eV", "methods_and_checks": ["Plane-wave PAW DFT, on paths that a learned potential proposed, in cells of 100 to 120 atoms that learned potentials quenched. The other methods are single points on them, and PBEsol's and RPBE's are scaled to their own volumes. This missed its check. In 14 cases in glasses of metals alone, changes between guests in the main method's mean activation over the host's own atom were set against those in measured activation energies of diffusion (Hahn et al., 1987; Dörner and Mehrer, 1991; Sharma et al., 1994; Faupel et al., 2003). They were off by a mean of 0.28 eV, or 99% of their measured size, and 3 of the 6 over 0.3 eV had the right sign. No barrier, binding, substitution energy or vacancy's energy was checked by itself. Sites differ, and one guest's barriers in one host scatter by a median 60% of their mean."], "members": [{"member": "Li", "note": "Its record lists a doubt.", "r²SCAN": 0.17, "PBEsol": 0.21, "RPBE": 0.17}, {"member": "Be", "r²SCAN": 0.23, "PBEsol": 0.23, "RPBE": 0.22}, {"member": "B", "note": "Its record lists a doubt.", "PBEsol": 0.37, "RPBE": 0.45}, {"member": "Na", "note": "From both sites the guest relaxed to within 1 Å of one place, so it makes no hop between them."}, {"member": "Mg", "r²SCAN": 0.22, "PBEsol": 0.23, "RPBE": 0.21}, {"member": "Al", "r²SCAN": 0.31, "PBEsol": 0.32, "RPBE": 0.29}, {"member": "Si", "r²SCAN": 0.23, "PBEsol": 0.2, "RPBE": 0.21}, {"member": "P", "r²SCAN": 0.17, "PBEsol": 0.13, "RPBE": 0.14}, {"member": "K", "note": "From both sites the guest relaxed to within 1 Å of one place, so it makes no hop between them."}, {"member": "Ti", "PBEsol": 0.34, "RPBE": 0.35}, {"member": "V", "r²SCAN": 0.46, "PBEsol": 0.45}, {"member": "Cr"}, {"member": "Mn"}, {"member": "Fe"}, {"member": "Co"}, {"member": "Ni"}, {"member": "Cu", "r²SCAN": 0.32, "PBEsol": 0.37, "RPBE": 0.31}, {"member": "Zn", "r²SCAN": 0.26, "PBEsol": 0.29, "RPBE": 0.24}, {"member": "Ga", "r²SCAN": 0.23, "PBEsol": 0.26, "RPBE": 0.21}, {"member": "Ge", "r²SCAN": 0.22, "PBEsol": 0.25, "RPBE": 0.21}, {"member": "Y", "note": "From both sites the guest relaxed to within 1 Å of one place, so it makes no hop between them."}, {"member": "Zr", "r²SCAN": 0.35, "PBEsol": 0.32, "RPBE": 0.33}, {"member": "Nb", "r²SCAN": 0.57, "PBEsol": 0.51, "RPBE": 0.53}, {"member": "Mo", "r²SCAN": 0.66, "PBEsol": 0.62, "RPBE": 0.62}, {"member": "Ru", "r²SCAN": 0.62, "PBEsol": 0.72, "RPBE": 0.61}, {"member": "Rh", "note": "Its record lists a doubt.", "PBEsol": 0.45, "RPBE": 0.4}, {"member": "Pd", "note": "Its record lists a doubt."}, {"member": "Ag", "note": "Its record lists a doubt.", "r²SCAN": 0.32, "PBEsol": 0.34, "RPBE": 0.29}, {"member": "In", "r²SCAN": 0.31, "PBEsol": 0.33, "RPBE": 0.27}, {"member": "Sn", "r²SCAN": 0.31, "PBEsol": 0.36, "RPBE": 0.29}, {"member": "Sb", "r²SCAN": 0.25, "PBEsol": 0.32, "RPBE": 0.26}, {"member": "La", "note": "From both sites the guest relaxed to within 1 Å of one place, so it makes no hop between them."}, {"member": "Hf", "r²SCAN": 0.4, "PBEsol": 0.37}, {"member": "W", "r²SCAN": 0.73, "PBEsol": 0.69, "RPBE": 0.69}, {"member": "Re", "r²SCAN": 0.81, "PBEsol": 0.82, "RPBE": 0.79}, {"member": "Ir", "r²SCAN": 0.41, "PBEsol": 0.5, "RPBE": 0.41}, {"member": "Pt", "note": "Its record lists a doubt."}, {"member": "Au", "note": "Its record lists a doubt.", "r²SCAN": 0.49, "PBEsol": 0.53, "RPBE": 0.46}, {"member": "Bi", "r²SCAN": 0.24, "PBEsol": 0.26, "RPBE": 0.23}]}, {"quantity": "the energy of forming the vacancy beside the guest and making the hop, over that for the host's own atom, in eV", "methods_and_checks": ["Plane-wave PAW DFT, on paths that a learned potential proposed, in cells of 100 to 120 atoms that learned potentials quenched. The other methods are single points on them, and PBEsol's and RPBE's are scaled to their own volumes. This missed its check. In 14 cases in glasses of metals alone, changes between guests in the main method's mean activation over the host's own atom were set against those in measured activation energies of diffusion (Hahn et al., 1987; Dörner and Mehrer, 1991; Sharma et al., 1994; Faupel et al., 2003). They were off by a mean of 0.28 eV, or 99% of their measured size, and 3 of the 6 over 0.3 eV had the right sign. No barrier, binding, substitution energy or vacancy's energy was checked by itself. Sites differ, and one guest's barriers in one host scatter by a median 60% of their mean."], "members": [{"member": "Li", "note": "Its record lists a doubt.", "r²SCAN": -0.11, "PBEsol": -0.08, "RPBE": -0.14}, {"member": "Be", "r²SCAN": 0.05, "PBEsol": 0.02, "RPBE": 0.03}, {"member": "B", "note": "Its record lists a doubt.", "r²SCAN": 0.52, "PBEsol": 0.51, "RPBE": 0.48}, {"member": "Na", "note": "From both sites the guest relaxed to within 1 Å of one place, so it makes no hop between them."}, {"member": "Mg", "r²SCAN": -0.14, "PBEsol": -0.1, "RPBE": -0.13}, {"member": "Al", "r²SCAN": -0.02, "PBEsol": -0.03, "RPBE": -0.06}, {"member": "Si", "r²SCAN": -0.09, "PBEsol": -0.13, "RPBE": -0.13}, {"member": "P", "note": "The guest's places with and without the vacancy are 1.5 Å apart, so the difference between two sites might count as binding."}, {"member": "K", "note": "From both sites the guest relaxed to within 1 Å of one place, so it makes no hop between them."}, {"member": "Ti", "r²SCAN": 0.23, "PBEsol": 0.18, "RPBE": 0.17}, {"member": "V", "r²SCAN": 0.36, "PBEsol": 0.35, "RPBE": 0.34}, {"member": "Cr"}, {"member": "Mn"}, {"member": "Fe"}, {"member": "Co"}, {"member": "Ni"}, {"member": "Cu", "r²SCAN": 0.15, "PBEsol": 0.2, "RPBE": 0.1}, {"member": "Zn", "r²SCAN": -0.03, "PBEsol": 0.01, "RPBE": -0.07}, {"member": "Ga", "r²SCAN": -0.12, "PBEsol": -0.1, "RPBE": -0.16}, {"member": "Ge", "r²SCAN": -0.21, "PBEsol": -0.19, "RPBE": -0.25}, {"member": "Y", "note": "From both sites the guest relaxed to within 1 Å of one place, so it makes no hop between them."}, {"member": "Nb", "r²SCAN": 0.34, "PBEsol": 0.31, "RPBE": 0.31}, {"member": "Mo", "r²SCAN": 0.48, "PBEsol": 0.45}, {"member": "Ru", "r²SCAN": 0.44, "PBEsol": 0.51, "RPBE": 0.4}, {"member": "Rh", "note": "Its record lists a doubt.", "r²SCAN": 0.12, "PBEsol": 0.18, "RPBE": 0.09}, {"member": "Pd", "note": "Its record lists a doubt.", "r²SCAN": 0.04, "PBEsol": 0.07, "RPBE": 0.0}, {"member": "Ag", "note": "Its record lists a doubt.", "r²SCAN": -0.01, "PBEsol": 0.05, "RPBE": -0.02}, {"member": "In", "r²SCAN": -0.16, "PBEsol": -0.1, "RPBE": -0.16}, {"member": "Sn", "r²SCAN": -0.24, "PBEsol": -0.18, "RPBE": -0.23}, {"member": "Sb", "r²SCAN": -0.34, "PBEsol": -0.3, "RPBE": -0.33}, {"member": "La", "note": "From both sites the guest relaxed to within 1 Å of one place, so it makes no hop between them."}, {"member": "Hf", "r²SCAN": 0.1, "PBEsol": 0.1, "RPBE": 0.09}, {"member": "W", "r²SCAN": 0.51, "PBEsol": 0.5, "RPBE": 0.48}, {"member": "Re", "r²SCAN": 0.54, "PBEsol": 0.53, "RPBE": 0.5}, {"member": "Ir", "r²SCAN": 0.13, "PBEsol": 0.2, "RPBE": 0.08}, {"member": "Pt", "note": "Its record lists a doubt.", "r²SCAN": 0.07, "PBEsol": 0.1, "RPBE": 0.04}, {"member": "Au", "note": "Its record lists a doubt.", "r²SCAN": -0.01, "PBEsol": 0.05, "RPBE": -0.02}, {"member": "Bi", "r²SCAN": -0.45, "RPBE": -0.41}]}]}